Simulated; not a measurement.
{"material": "amorphous SiO₂/largely crystalline HfO₂ with an oxide layer of 50% Hg and 50% Mo", "family": "dipole layers between amorphous silica and largely crystalline hafnia", "design": {"dopant": "Mo", "codopant": "Hg", "share": 50}, "added_cations_1e14_per_cm2": {"Hg": 3.63, "Mo": 3.63}, "method": "Learned potentials made this structure. NEP89 quenched the two films, and PET-MAD relaxed them, and then, with every mass set to 25 u, melted the middle of the stack at 5000 K, held it at 3200 K for 4.5 ps, cooled it to 1400 K in 9 ps and then to 100 K, and relaxed it. r²SCAN at 500 eV (PAW, Γ point, dipole correction) then relaxed it for up to 12 steps, towards 0.12 eV/Å. Atoms tagged 0 stayed where the potentials put them, and those tagged 2 moved as one body. The undoped stacks' and crystalline oxides' values were calculated beforehand in the DFT code, with the same PAW files. A threshold shift is the vacuum step of a blank, which is the same stack with a layer of HfO₂, less this stack's.", "check_against_measurements": "This method missed its check: for six elements, differences between mean shifts were 0.32 V off, where 0.25 was allowed and predicting no change gives 0.44. That supports a large change's direction, and not its size. The other quantities are unchecked. No measured shift was compared for Hg. No measured shift was compared for Mo.", "limits": "There is no silicon channel, gate metal or fixed charge, and the layer was put at the interface by hand. The potentials have no explicit long-range electrostatics. PET-MAD's energies favour large dipoles more than r²SCAN's do, so it probably exaggerates differences between layers. The slab's free faces can set its gap. The melt's height is fixed by an assumed volume for each oxide, which the added thickness mostly repeats.", "note": "This is one small glass. Its step scatters from glass to glass by 0.6 to 1.2 V, depending on the layer, so only the mean of many is a prediction. A state's shares are as the DFT code divides it among the atoms, and another division would give other shares.", "zero_of_the_shifts": "The blank only adds HfO₂ to HfO₂, which should shift nothing, yet its vacuum step lies 0.26 ± 0.05 V from that of the stack with no layer, for an unknown cause. So the zero of these shifts is unsure by about that much, and those from the blank were mostly more negative than the measured ones.", "threshold_shift_of_all_cells_V": {"mean": -0.669, "standard_error": 0.073, "cells": 98, "mean_from_the_stack_with_no_layer": -0.416}, "r2SCAN": {"vacuum_step_hafnia_less_silica_eV": -1.645, "slab_gap_eV": 0.863, "highest_filled_state_shares": {"O": 0.86, "Si": 0.0, "Hf": 0.03, "Hg": 0.1, "Mo": 0.0}, "lowest_empty_state_shares": {"O": 0.55, "Si": 0.01, "Hf": 0.01, "Hg": 0.41, "Mo": 0.02}, "threshold_shift_V": -0.132, "largest_force_left_eV_per_angstrom": 2.625, "dopants": {"Hg": {"effective_coordination_number": 2.61, "oxygen_bond_angstrom": 2.159, "share_of_its_oxygens_on_Si": 0.3, "share_of_its_oxygens_on_Hf": 0.5}, "Mo": {"effective_coordination_number": 3.69, "oxygen_bond_angstrom": 1.773, "share_of_its_oxygens_on_Si": 0.25, "share_of_its_oxygens_on_Hf": 0.38}}, "Si_O_Si_bridges": 41, "oxygens_on_one_Si": 14, "O_O_bonds": 0}, "structure_from_the_learned_potentials": {"cell_angstrom": [10.5, 10.5, 31.0], "elements": "O O Si O Si Si Si O O O O Si O O O O O O O Si O Si O Si O Si Si O O Si O Si O O O O O Si O O Si O Si Si O O Si O O O O Si Si O O O Si O Si O O O O O O O O Si O Si Si O O O O O Hf O O Hf Hf Hf O O Hf O O O O O Hf O O Hf Hf Hf Hf O O O O O Hf O Hf O O O Hf O O O O O O O Hf Hf Hf Hf Hf O Hf Hf O O O O O O Hf O O Hf O O O Hf O O Hf O O O O O Hg Hg Mo O O O Hg Mo Hg O Mo O O O O O O O O O O Mo", "tags": "101011100100100101101010100100100100001110111010000001001110011101100010112121111111211222211212121111211221211222221111112121111111211112211111111111111111111111111111", "positions_angstrom": [[3.455, 1.047, 10.201], [4.858, 1.587, 7.949], [5.046, 6.989, 9.832], [4.294, 5.002, 7.027], [10.041, 1.217, 11.089], [2.609, 0.431, 11.467], [1.735, 6.739, 16.696], [9.667, 4.363, 6.432], [8.791, 8.791, 8.575], [2.274, 5.303, 16.025], [9.619, 6.216, 8.095], [8.195, 3.984, 7.053], [4.206, 6.062, 10.848], [8.882, 0.385, 5.48], [7.023, 5.058, 6.696], [10.085, 2.668, 10.351], [2.601, 3.229, 6.216], [2.811, 9.379, 11.898], [7.553, 2.914, 11.07], [2.325, 1.642, 6.317], [5.858, 6.631, 17.338], [7.65, 1.052, 6.326], [1.49, 7.286, 14.861], [9.894, 7.629, 8.831], [5.379, 1.315, 15.283], [5.708, 5.776, 7.284], [1.197, 8.036, 6.556], [1.443, 5.58, 10.648], [0.794, 8.129, 8.153], [0.125, 5.529, 7.001], [5.824, 8.212, 10.551], [8.999, 10.402, 8.581], [2.305, 1.253, 7.92], [7.083, 2.484, 13.647], [0.942, 1.291, 5.574], [7.701, 0.554, 7.878], [5.988, 5.991, 8.872], [3.509, 1.893, 8.826], [6.569, 0.504, 11.749], [4.595, 3.238, 13.597], [2.87, 5.413, 11.454], [0.524, 9.231, 5.703], [6.188, 10.404, 15.425], [5.758, 2.73, 14.576], [3.058, 1.364, 12.704], [8.339, 3.732, 8.649], [3.163, 2.943, 12.946], [3.242, 3.494, 8.836], [4.696, 9.592, 7.392], [5.389, 7.23, 6.623], [7.774, 2.646, 6.274], [4.857, 0.524, 6.691], [4.173, 8.086, 7.3], [9.201, 5.03, 10.766], [3.883, 7.493, 8.794], [3.593, 0.827, 5.708], [8.75, 3.591, 10.2], [5.833, 3.896, 15.72], [10.448, 6.0, 11.135], [1.544, 5.079, 7.661], [6.196, 0.616, 5.793], [0.069, 1.658, 16.431], [1.025, 0.68, 11.224], [10.093, 7.407, 10.414], [0.556, 6.672, 5.935], [9.183, 0.262, 10.111], [7.428, 0.283, 16.521], [10.387, 0.167, 6.06], [2.803, 8.039, 6.44], [2.924, 4.26, 7.431], [7.514, 1.744, 12.243], [10.269, 0.291, 7.671], [5.155, 2.858, 22.123], [8.63, 1.05, 22.69], [6.186, 4.6, 23.696], [7.629, 2.606, 21.04], [1.911, 6.346, 24.673], [5.092, 6.384, 22.306], [1.857, 6.287, 18.38], [10.15, 5.922, 18.645], [0.983, 2.002, 18.515], [8.915, 0.815, 20.578], [5.36, 9.275, 16.207], [8.685, 8.116, 22.684], [9.596, 1.097, 24.45], [9.626, 2.158, 19.28], [8.482, 7.245, 18.85], [6.184, 1.099, 23.703], [8.382, 2.847, 24.797], [3.241, 8.098, 24.634], [7.074, 6.352, 23.078], [9.257, 9.676, 18.888], [5.292, 1.945, 19.291], [1.911, 9.843, 24.676], [4.018, 8.091, 22.737], [7.075, 2.848, 23.078], [7.249, 2.952, 19.053], [8.38, 6.342, 24.793], [7.418, 6.702, 21.069], [0.9, 4.681, 19.943], [0.084, 6.674, 16.837], [6.442, 8.906, 18.719], [9.598, 4.598, 24.438], [1.44, 0.1, 18.593], [3.616, 2.785, 20.11], [3.237, 1.096, 24.624], [0.16, 2.84, 23.734], [7.906, 8.251, 12.297], [7.074, 9.85, 23.081], [8.524, 4.554, 22.699], [2.665, 6.333, 22.779], [8.38, 9.844, 24.804], [0.159, 6.345, 23.737], [0.158, 9.843, 23.746], [6.184, 8.099, 23.705], [0.871, 4.593, 25.51], [4.167, 4.62, 22.83], [4.18, 1.12, 22.905], [6.61, 6.156, 19.209], [2.565, 6.368, 20.217], [1.286, 5.282, 14.251], [9.959, 4.178, 14.833], [9.596, 8.098, 24.446], [9.048, 8.174, 20.603], [3.239, 4.599, 24.622], [6.836, 9.962, 14.04], [3.767, 0.863, 20.904], [2.759, 8.265, 20.974], [8.047, 3.016, 16.931], [7.386, 0.826, 19.099], [5.581, 0.029, 19.961], [5.216, 9.811, 22.056], [0.871, 1.098, 25.52], [2.009, 10.179, 20.422], [0.174, 7.114, 20.307], [2.831, 7.923, 16.844], [4.046, 9.702, 19.03], [1.91, 2.845, 24.671], [0.87, 8.092, 25.518], [4.439, 6.852, 19.401], [4.514, 8.224, 17.729], [5.808, 4.349, 19.172], [8.33, 4.778, 19.01], [2.819, 2.808, 22.871], [10.489, 10.001, 20.975], [3.469, 4.642, 20.869], [4.109, 3.899, 16.874], [6.775, 6.341, 15.509], [9.684, 3.167, 16.291], [10.429, 6.074, 12.759], [5.229, 8.196, 13.139], [1.974, 3.477, 13.879], [8.497, 6.358, 13.694], [1.972, 8.649, 13.581], [10.004, 4.371, 21.296], [3.111, 3.812, 11.576], [6.409, 9.08, 12.278], [7.528, 9.796, 21.066], [2.574, 9.788, 14.648], [2.804, 3.014, 18.267], [9.101, 1.319, 12.414], [2.602, 6.103, 12.9], [0.082, 4.009, 17.555], [2.732, 9.956, 22.842], [1.705, 1.904, 20.375], [8.347, 8.367, 16.51], [0.408, 9.161, 13.228], [7.906, 9.453, 17.717]]}, "structure_after_r2SCAN": {"cell_angstrom": [10.5, 10.5, 31.0], "elements": "O O Si O Si Si Si O O O O Si O O O O O O O Si O Si O Si O Si Si O O Si O Si O O O O O Si O O Si O Si Si O O Si O O O O Si Si O O O Si O Si O O O O O O O O Si O Si Si O O O O O Hf O O Hf Hf Hf O O Hf O O O O O Hf O O Hf Hf Hf Hf O O O O O Hf O Hf O O O Hf O O O O O O O Hf Hf Hf Hf Hf O Hf Hf O O O O O O Hf O O Hf O O O Hf O O Hf O O O O O Hg Hg Mo O O O Hg Mo Hg O Mo O O O O O O O O O O Mo", "tags": "101011100100100101101010100100100100001110111010000001001110011101100010112121111111211222211212121111211221211222221111112121111111211112211111111111111111111111111111", "positions_angstrom": [[3.526, 1.094, 10.259], [4.858, 1.587, 7.949], [5.021, 6.941, 9.809], [4.294, 5.002, 7.027], [10.121, 1.224, 10.934], [2.532, 0.515, 11.42], [2.326, 6.932, 16.845], [9.667, 4.363, 6.432], [8.791, 8.791, 8.575], [2.768, 5.619, 15.985], [9.619, 6.216, 8.095], [8.195, 3.984, 7.053], [4.222, 5.969, 10.786], [8.882, 0.385, 5.48], [7.023, 5.058, 6.696], [10.192, 2.688, 10.245], [2.601, 3.229, 6.216], [2.775, 9.542, 12.095], [7.678, 2.827, 10.983], [2.325, 1.642, 6.317], [6.292, 6.588, 17.502], [7.65, 1.052, 6.326], [1.963, 7.684, 14.777], [9.894, 7.629, 8.831], [5.934, 1.189, 15.277], [5.708, 5.776, 7.284], [1.197, 8.036, 6.556], [1.44, 5.59, 10.785], [0.794, 8.129, 8.153], [0.125, 5.529, 7.001], [5.74, 8.198, 10.601], [8.999, 10.402, 8.581], [2.305, 1.253, 7.92], [7.32, 2.484, 13.517], [0.942, 1.291, 5.574], [7.701, 0.554, 7.878], [5.988, 5.991, 8.872], [3.509, 1.893, 8.826], [6.753, 0.404, 11.838], [4.672, 2.662, 13.474], [2.906, 5.359, 11.465], [0.524, 9.231, 5.703], [6.827, 10.324, 15.405], [5.976, 2.563, 14.395], [2.494, 1.489, 12.711], [8.339, 3.732, 8.649], [3.12, 2.94, 13.03], [3.242, 3.494, 8.836], [4.696, 9.592, 7.392], [5.389, 7.23, 6.623], [7.774, 2.646, 6.274], [4.857, 0.524, 6.691], [4.173, 8.086, 7.3], [9.294, 5.005, 10.911], [3.883, 7.493, 8.794], [3.593, 0.827, 5.708], [8.857, 3.632, 10.173], [6.023, 3.949, 15.292], [10.463, 6.091, 11.29], [1.544, 5.079, 7.661], [6.196, 0.616, 5.793], [0.459, 1.898, 16.336], [1.024, 0.499, 10.86], [10.092, 7.422, 10.428], [0.556, 6.672, 5.935], [9.09, 0.308, 10.103], [8.024, 0.237, 16.53], [10.387, 0.167, 6.06], [2.803, 8.039, 6.44], [2.924, 4.26, 7.431], [7.741, 1.705, 12.161], [10.269, 0.291, 7.671], [5.823, 3.076, 22.132], [9.303, 1.203, 22.754], [6.856, 4.787, 23.767], [8.27, 2.724, 21.122], [2.581, 6.533, 24.744], [5.779, 6.574, 22.336], [2.443, 6.43, 18.478], [10.72, 6.078, 18.664], [1.606, 2.592, 18.726], [9.595, 0.999, 20.678], [5.992, 9.21, 16.204], [9.372, 8.283, 22.748], [10.266, 1.285, 24.522], [10.204, 2.393, 19.367], [9.092, 7.48, 18.952], [6.854, 1.287, 23.774], [9.052, 3.034, 24.869], [3.91, 8.285, 24.706], [7.744, 6.539, 23.149], [10.012, 9.765, 18.604], [6.017, 2.045, 19.152], [2.581, 10.031, 24.748], [4.685, 8.29, 22.802], [7.744, 3.036, 23.15], [7.901, 3.04, 19.118], [9.05, 6.529, 24.864], [8.125, 6.838, 21.158], [1.391, 4.655, 19.882], [0.671, 6.946, 16.906], [7.036, 9.024, 18.771], [10.268, 4.785, 24.509], [2.094, 0.649, 18.53], [4.559, 3.077, 20.145], [3.906, 1.283, 24.695], [0.829, 3.027, 23.806], [7.749, 7.811, 12.249], [7.744, 10.037, 23.152], [9.188, 4.731, 22.777], [3.327, 6.532, 22.844], [9.049, 10.031, 24.875], [0.828, 6.532, 23.808], [0.828, 10.031, 23.817], [6.853, 8.287, 23.776], [1.541, 4.78, 25.582], [4.828, 4.822, 22.914], [4.833, 1.31, 22.967], [7.256, 6.253, 19.408], [3.129, 6.527, 20.353], [1.564, 5.57, 14.316], [10.178, 4.487, 14.95], [10.266, 8.285, 24.518], [9.763, 8.361, 20.712], [3.908, 4.787, 24.694], [7.538, 9.774, 14.072], [4.52, 1.118, 20.896], [3.511, 8.392, 21.002], [8.423, 3.162, 17.011], [8.116, 0.909, 19.172], [6.271, 0.162, 19.982], [5.932, 10.006, 22.058], [1.541, 1.285, 25.591], [2.741, 10.558, 20.231], [0.799, 7.134, 20.432], [3.353, 8.168, 16.919], [4.619, 9.916, 19.06], [2.58, 3.032, 24.742], [1.54, 8.279, 25.589], [5.091, 7.04, 19.432], [5.074, 8.4, 17.787], [6.423, 4.441, 19.611], [8.868, 4.98, 18.986], [3.517, 2.999, 22.971], [11.146, 10.125, 20.842], [4.045, 4.85, 20.97], [4.557, 3.963, 16.76], [7.162, 6.139, 15.648], [10.074, 3.361, 16.332], [10.562, 6.364, 12.908], [5.281, 8.601, 13.266], [2.238, 3.699, 14.154], [9.184, 7.984, 14.234], [1.994, 9.292, 13.869], [10.597, 4.474, 21.351], [3.148, 3.77, 11.646], [6.473, 9.029, 12.202], [8.268, 9.927, 21.113], [2.683, 10.337, 14.983], [3.517, 3.438, 18.402], [9.32, 1.324, 12.352], [2.843, 6.008, 12.926], [0.597, 4.23, 17.544], [3.47, 10.132, 22.918], [2.451, 2.184, 20.466], [8.937, 8.293, 16.466], [0.34, 9.783, 13.73], [8.559, 9.441, 17.723]]}, "run_times": ["melt and quench of 2 cells with the learned potential PET-MAD, 64 runs (168 atoms): 3,523 to 6,731 s each on 4 vCPUs (AMD EPYC, Intel Xeon).", "r²SCAN relaxation, 121 runs (168 atoms): 166 to 1,417 s each on 16 vCPUs (AMD EPYC, Intel Xeon).", "HSE06 single point, 3 runs (168 atoms): 482 to 1,076 s each on 16 vCPUs (AMD EPYC, Intel Xeon)."]}